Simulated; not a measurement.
{"formula": "Ba2ScSnTe5", "space_group": "Cmc2_1", "property": "relaxed structure and formation energy", "method": {"name": "r²SCAN+rVV10", "program": "dft"}, "notes": ["A learned potential took the relaxation's first steps, and DFT finished it. No distortion of lower symmetry was looked for, except any that an order of spins or orbitals brings, so the crystal may be unstable against one.", "The values with spin–orbit coupling rest on a further run, with no atom moved. All the others leave it out.", "The hull is built from a list of measured and predicted phases of these elements, in the same method. Most of those were relaxed by a learned potential and then loosely by DFT, which in a few left the potential's cell as it was.", "In our tests the cohesive energies of 22 transition metals missed by 0.4 eV per atom on average, and a compound carries its elements' errors in proportion.", "The states at the Fermi level are averaged over about 0.1 eV.", "A label such as Ba1 counts that element's sites, in the structure's order.", "Our list of phases has no other structure of this formula, so none was compared."], "structure": {"cell": {"a": 4.539, "b": 19.645, "c": 14.236}, "sites": [["Ba", "4a", 0, 0.1156, 0], ["Ba", "4a", 0, 0.1393, 0.3701], ["Sc", "4a", 0, 0.2092, 0.661], ["Sn", "4a", 0, 0.4568, 0.2417], ["Te", "4a", 0, 0.0543, 0.6155], ["Te", "4a", 0, 0.2875, 0.0292], ["Te", "4a", 0, 0.3153, 0.305], ["Te", "4a", 0, 0.3548, 0.683], ["Te", "4a", 0, 0.4892, 0.9281]], "relaxed_in": "r²SCAN+rVV10", "before_relaxation": {"source": "a calculated one from the Alexandria database", "space_group": "Cmc2_1", "cell": {"a": 4.617, "b": 19.923, "c": 14.3}, "sites": [["Ba", "4a", 0, 0.1163, 0], ["Ba", "4a", 0, 0.1383, 0.3694], ["Sc", "4a", 0, 0.2095, 0.6597], ["Sn", "4a", 0, 0.4538, 0.2386], ["Te", "4a", 0, 0.0561, 0.6134], ["Te", "4a", 0, 0.288, 0.029], ["Te", "4a", 0, 0.3141, 0.3035], ["Te", "4a", 0, 0.3535, 0.682], ["Te", "4a", 0, 0.4903, 0.9252]]}}, "values": {"formation_energy_eV_per_atom": -1.372, "energy_above_hull_meV_per_atom": 54, "cohesive_energy_eV_per_atom": 4.11, "band_gap_eV": 0.0, "states_at_fermi_level_per_eV_per_atom": 0.29, "unenhanced_sommerfeld_coefficient_mJ_per_K2_per_mol_of_atoms": 0.67, "density_g_per_cm3": 5.63, "volume_Å3_per_atom": 35.26, "magnetic_order": "none", "formation_energy_with_spin_orbit_eV_per_atom": -1.366, "band_gap_with_spin_orbit_eV": 0.0, "states_at_fermi_level_with_spin_orbit_per_eV_per_atom": 0.2, "dimensions_of_bonding": 3, "is_polar": true, "nearest_neighbours_Å": {"Sn–Te": 2.86, "Sc–Te": 2.88, "Ba–Te": 3.4}, "neighbours": {"Ba1": "8 Te at 3.40 to 3.83 Å", "Ba2": "8 Te at 3.49 to 3.87 Å", "Sc": "6 Te at 2.88 to 3.11 Å [ScTe₆ octahedron, angles 82 to 101°]", "Sn": "4 Te (1 at 2.86, 2 at 2.90 and 1 at 2.92 Å) [SnTe₄, with angles of 94, 97, 103 and 127°]", "Te1": "2 Sn at 2.90 Å, 1 Sc at 3.11 Å and 2 Ba at 3.72 and 3.87 Å", "Te2": "2 Sc at 2.95 Å (101° apart) and 3 Ba (1 at 3.40 and 2 at 3.51 Å)", "Te3": "1 Sn at 2.92 Å, 2 Sc at 3.10 Å and 3 Ba (1 at 3.58 and 2 at 3.83 Å)", "Te4": "1 Sc at 2.88 Å and 4 Ba at 3.50 Å", "Te5": "1 Sn at 2.86 Å and 4 Ba (2 at 3.49 and 2 at 3.52 Å)"}, "lowest_mixture_of_other_formulas": [{"formula": "BaSc2Te4", "space_group": "Pnma", "share_of_atoms": 0.389, "formation_energy_eV_per_atom": -1.666, "structure_is_from": "the Materials Project"}, {"formula": "BaTe", "space_group": "Fm-3m", "share_of_atoms": 0.222, "formation_energy_eV_per_atom": -2.114, "structure_is_from": "the Materials Project"}, {"formula": "Ba2SnTe5", "space_group": "Pnma", "share_of_atoms": 0.222, "formation_energy_eV_per_atom": -1.176, "structure_is_from": "the Materials Project"}, {"formula": "SnTe", "space_group": "Fm-3m", "share_of_atoms": 0.167, "formation_energy_eV_per_atom": -0.283, "structure_is_from": "the Materials Project"}], "energy_above_that_mixture_meV_per_atom": 54}, "notes_on_the_results": {"notes": ["Through its 8 Te, Ba1 shares faces with 3 Ba, edges with 3 Ba, 3 Sc and 2 Sn, and corners with 4 Ba, 3 Sc and 2 Sn. Through its 8 Te, Ba2 shares faces with 3 Ba and 1 Sc, edges with 3 Ba and 2 Sc, and corners with 4 Ba, 2 Sc and 5 Sn. Through its 6 Te, Sc shares a face with 1 Ba, edges with 5 Ba, 2 Sc and 2 Sn, and corners with 5 Ba. Through its 4 Te, Sn shares edges with 2 Ba and 2 Sc, and corners with 7 Ba and 2 Sn (Sn–Te–Sn 103°).", "The formation energy is relative to bcc Ba, hcp Sc (ferromagnetic in r²SCAN+rVV10, unlike the real metal; the moments lower that metal by about 40 meV per Sc atom), grey Sn and trigonal Te.", "No lower state came from starting with parallel spins. The first, coarse run had moments, which died in the relaxation.", "It has no gap, as the valence and conduction bands overlap, by at least 0.47 eV.", "With spin–orbit coupling it has no gap, as the valence and conduction bands overlap by at least 0.50 eV. Without it there is none, as they overlap by at least 0.47 eV. The two overlaps come from different k-points, so a change in them needn't all be the coupling's."], "on_the_method": {"known_error": "On compounds with a large volume per atom in our tests, it missed measured formation enthalpies by 0.06 eV per atom and volumes by 1.7% on average. Its competing phases and elements may have used any of our builds. Put on one zero, their energies agreed within 0.13 meV per atom in nine of ten, but about one magnetic run in fifty ended in another state."}}, "run_times": {"relaxation_and_ground_state": ["The learned potential PET-MAD, first guess at the structure, which DFT may not use (18 atoms): 12 s on 4 vCPUs (AMD EPYC).", "r²SCAN+rVV10 single point (18 atoms, 20 k-points, spin-polarised): 56 s on 4 vCPUs (Intel Xeon).", "r²SCAN+rVV10 single point, 3 runs (18 atoms, 81 k-points, light settings): from 14 s to 25 s (both of those: spin-polarised) on 16 vCPUs, summing to 53 s.", "r²SCAN+rVV10 relaxation, 3 runs (18 atoms): from 62 s (81 k-points, spin-polarised, 8 steps) to 2.1 min (180 k-points, 6 steps) on 16 vCPUs, summing to 4.6 min.", "r²SCAN+rVV10 single point with band energies, 2 runs (18 atoms, 80 k-points): 21 s (bands at 10 k-points) and 38 s (bands at 98 k-points) on 16 vCPUs.", "r²SCAN+rVV10 single point with density of states (18 atoms, 40 k-points, 320-point k-mesh for the density of states): 18 s on 16 vCPUs (AMD EPYC).", "r²SCAN+rVV10+SOC single point with density of states (18 atoms, 40 k-points, 320-point k-mesh for the density of states): 1.7 min on 16 vCPUs (Intel Xeon).", "r²SCAN+rVV10+SOC single point with band energies (18 atoms, 40 k-points, bands at 13 k-points): 50 s on 16 vCPUs (AMD EPYC).", "Together these used 2.6 vCPU-hours."]}}